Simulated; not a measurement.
{"formula": "TiPd14Sn", "space_group": "P4/mmm", "property": "plasma frequency and Fermi velocity", "method": {"name": "r²SCAN", "program": "The DFT code and BoltzTraP2 26.3.1", "known_error": "In our tests on 28 metals, its plasma frequencies missed the measured ones by 13% in the median and were mostly too high, most of all in the magnets Fe and FeSn, at 1.7 and 2.6 times the measured."}, "notes": ["BoltzTraP2 interpolated the bands from 3756 irreducible k-points. The sums over the Fermi surface are at 300 K, without spin–orbit coupling. The plasma frequency is Drude's, unscreened. All electrons are taken to have one mean free path λ, which isn't calculated. Correlations that make electrons heavier are left out."], "values": {"plasma_frequency_eV": 3.72, "rms_fermi_velocity_1e5_m_per_s": 2.98, "resistivity_times_mean_free_path_1e-16_ohm_m2": 12.5, "lowest_plasma_frequency_eV": 3.31, "highest_plasma_frequency_eV": 3.91, "resistivity_times_mean_free_path_along_best_axis_1e-16_ohm_m2": 12.0, "resistivity_times_mean_free_path_along_worst_axis_1e-16_ohm_m2": 13.6}, "structure": {"cell": {"a": 5.591, "c": 7.761}, "sites": [["Ti", "1a", 0, 0, 0], ["Pd", "1b", 0, 0, 0.5], ["Pd", "1d", 0.5, 0.5, 0.5], ["Pd", "2e", 0, 0.5, 0.5], ["Pd", "2f", 0, 0.5, 0], ["Pd", "8r", 0.2462, 0.2462, 0.2461], ["Sn", "1c", 0.5, 0.5, 0]], "relaxed_in": "r²SCAN", "starting_structure": "a calculated one from the Alexandria database"}, "ground_state": {"method": "r²SCAN", "program": "dft", "energy_above_hull_meV_per_atom": 35, "magnetic_order": "none"}, "notes_on_the_results": {"notes": ["The plasma frequency is 3.91 eV in the ab plane and 3.31 along c, with a root mean square of 3.72. On their own k-mesh, these sums have 0.91 states per eV and atom at the Fermi level.", "The resistivity times λ is 12.0 × 10⁻¹⁶ Ω m² in the ab plane and 13.6 along c, with a harmonic mean of 12.5."]}, "run_times": {"this_property": ["r²SCAN single point with band energies, 20 runs (16 atoms, 245 k-points): from 12 s (bands at 40 k-points) to 84 s (bands at 320 k-points) on 16 vCPUs, summing to 15 min.", "BoltzTraP2, band interpolation and Boltzmann transport, 5 runs (16 atoms, 14 bands): from 4 s (40 irreducible k-points) to 19 s (1,404 irreducible k-points) on 4 vCPUs, summing to 41 s.", "BoltzTraP2, band interpolation and Boltzmann transport (16 atoms, 14 bands, 3,756 irreducible k-points): 66 s on 32 vCPUs (AMD EPYC).", "Together these used 4.6 vCPU-hours."]}}